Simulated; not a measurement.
{"formula": "Nb3Se5Cl7", "space_group": "P2_1/m", "property": "relaxed structure and ground state", "method": {"name": "SCAN", "program": "VASP 6.6.1", "in_general": "The crystal is relaxed with density functional theory in VASP, a plane-wave PAW code, using SCAN, a meta-GGA functional, with spin. DFT starts from a learned potential's guess (PET-MAD or PET-OMat) where that lies near the starting structure, and from the starting structure too where the guess goes far. A few collinear magnetic orders are tried wherever a moment survives, and the relaxation keeps the starting symmetry unless such an order lowers it. All this is at 0 K, for perfectly ordered crystals, without zero-point energy, spin–orbit coupling, a Hubbard U or long-range dispersion forces. VASP gives the energies, forces and stresses, and our own optimiser moves the atoms and the cell, with the stress corrected for the finite cutoff."}, "structure": {"cell": {"a": 7.905, "b": 12.694, "c": 8.291, "beta": 108.09}, "sites": [["Nb", "2e", 0.1024, 0.25, 0.0206], ["Nb", "4f", 0.4766, 0.1092, 0.4417], ["Se", "2e", 0.079, 0.25, 0.7411], ["Se", "4f", 0.2196, 0.5302, 0.3731], ["Se", "4f", 0.3219, 0.0258, 0.6502], ["Cl", "2e", 0.218, 0.25, 0.3721], ["Cl", "2e", 0.5555, 0.25, 0.6804], ["Cl", "2e", 0.6666, 0.25, 0.3575], ["Cl", "4f", 0.0948, 0.6182, 0.961], ["Cl", "4f", 0.3508, 0.1166, 0.1056]], "relaxed_in": "SCAN", "starting_structure": "a measured one from the Crystallography Open Database", "before_relaxation": {"space_group": "P2_1/m", "cell": {"a": 7.599, "b": 12.675, "c": 8.051, "beta": 106.27}, "sites": [["Nb", "2e", 0.0939, 0.25, 0.0223], ["Nb", "4f", 0.4767, 0.11, 0.4392], ["Se", "2e", 0.0697, 0.25, 0.7369], ["Se", "4f", 0.213, 0.5303, 0.3756], ["Se", "4f", 0.315, 0.0265, 0.657], ["Cl", "2e", 0.2108, 0.25, 0.375], ["Cl", "2e", 0.5545, 0.25, 0.6819], ["Cl", "2e", 0.6762, 0.25, 0.3532], ["Cl", "4f", 0.1094, 0.6164, 0.9596], ["Cl", "4f", 0.354, 0.1182, 0.0983]]}}, "values": {"volume_Å3_per_atom": 26.36, "density_g_per_cm3": 3.87, "formation_energy_eV_per_atom": -1.2, "band_gap_eV": 1.34, "least_direct_gap_eV": 1.37, "magnetic_order": "none"}, "measured": ["Measured at an unlisted temperature: a = 7.599 Å, b = 12.675 Å, c = 8.051 Å and β = 106.27° (Rijnsdorp and Jellinek, Journal of Solid State Chemistry 28, 149, 1979; COD 1525157). The relaxed volume is 6.2% larger. In the measured cell, the relaxed fractional coordinates put every atom within 0.12 Å of its measured place."], "notes_on_the_results": {"notes": ["Relaxed Nb₃Se₅Cl₇: space group P2_1/m, 30 atoms in the primitive cell, 26.36 Å³ per atom, 3.87 g/cm³", "Neighbours: Nb1 has 1 Se at 2.27 Å and 5 Cl (2 at 2.32, 2 at 2.52 and 1 at 2.77 Å) [NbSeCl₅ octahedron, uneven bonds, angles 74 to 103°]. Nb2 has 4 Cl at 2.57 to 2.65 Å, 4 Se (1 at 2.61, 2 at 2.62 and 1 at 2.63 Å) and 1 Nb at 2.92 Å. Se1 has 1 Nb at 2.27 Å. Se2 and Se3 have 1 Se at 2.30 Å and 2 Nb at 2.61 to 2.63 Å. Cl1 has 3 Nb (2 at 2.64 and 1 at 2.77 Å). Cl2, Cl3 and Cl5 have 2 Nb at 2.52 to 2.65 Å (87 to 109° apart). Cl4 has 1 Nb at 2.32 Å.", "The strongest bonds, judged by their lengths, form chains, and the shortest contact between those is Se–Cl at 3.44 Å.", "Formation energy: −1.200 eV per atom, from bcc Nb (space group Im-3m), trigonal Se (space group P3_121) and Cl₂ molecules.", "Magnetism: no moments survive from a start with parallel spins.", "Band gap (SCAN): 1.34 eV, indirect, from the zone-boundary point k = (0.5, 0, 0) to the zone-boundary point k = (0, 0, 0.5). The least direct gap is 1.37 eV, at the zone-boundary point k = (0.5, 0, 0). Here k is in the reciprocal axes of the conventional cell."]}, "run_times": {"this_calculation": ["VASP, SCAN single point (30 atoms, 8 k-points, spin-polarised, light settings): 30 min on 16 vCPUs (AMD EPYC).", "The learned potential PET-OMat, finite-difference Hessian to precondition DFT's relaxation, 2 runs (30 atoms): 10 to 16 s each on 4 vCPUs.", "VASP, SCAN relaxation, 2 runs (30 atoms): 32 min (32 k-points, 4 steps) and 42 min (8 k-points, 11 steps) on 16 vCPUs (AMD EPYC).", "VASP, SCAN single point with band energies (30 atoms, 12 k-points, bands at 128 k-points): 72 min on 16 vCPUs (AMD EPYC).", "Together these used 47 vCPU-hours."]}}